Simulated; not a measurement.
{"formula": "CaSnSeS", "space_group": "Pmm2", "property": "dielectric response", "method": {"name": "r²SCAN perturbation theory for the field, and r²SCAN+rVV10 finite displacements for the vibrations, at 0 K", "program": "dft", "known_error": "In our tests against measurements, in r²SCAN, electronic permittivities were typically 5% off (81 crystals)."}, "notes": ["The remaining notes are on the crystal's structure and ground state.", "With spin–orbit coupling a gap in r²SCAN+rVV10 is usually too narrow, so it needn't be nearer the real one than the gap without."], "caution": "Some of these results are doubtful; see the notes after them.", "structure": {"cell": {"a": 4.124, "b": 5.866, "c": 4.182}, "sites": [["Ca", "1a", 0, 0, 0], ["Sn", "1d", 0.5, 0.5, 0.4677], ["Se", "1c", 0.5, 0, 0.497], ["S", "1b", 0, 0.5, 0.033]], "relaxed_in": "r²SCAN+rVV10", "starting_structure": "a calculated one from the Alexandria database"}, "values": {"static_permittivity": null, "electronic_permittivity": null, "ionic_permittivity": null, "refractive_index": null, "principal_refractive_indices": null, "birefringence": null, "reflectance_below_the_gap": null, "electronic_polarisability_Å3_per_formula_unit": null, "static_permittivity_tensor": null, "electronic_permittivity_tensor": null, "born_charges_e": null, "infrared_active_frequencies_cm-1": null, "permittivity_that_each_adds": null, "other_optical_frequencies_cm-1": null, "highest_polar_longitudinal_frequency_cm-1": null}, "ground_state": {"method": "r²SCAN+rVV10", "program": "dft", "energy_above_hull_meV_per_atom": 82, "magnetic_order": "none"}, "notes_on_the_results": {"notes": ["The numbers that follow are only as calculated, and are too unsure to count as results. In r²SCAN+rVV10 the least direct gap is only 0.18 eV, under our limit of 0.3 eV, below which the response to a field may not be converged.", "Electronic permittivity ε∞, with the ions held: 15.78 along a, 19.74 along b and 13.78 along c, with a mean of 16.43. Well below the gap and above the vibrations, the mean gives a refractive index of 4.054, and the birefringence is 0.730. The least direct gap is only 0.18 eV in r²SCAN+rVV10, whose gaps are usually too narrow, so the electronic permittivity and the figures that grow with it may be too large. In our tests r²SCAN's ε∞ was 7% above measurement in GaAs, but 29% in Cu₂O, whose band edge has d states.", "Born charges in e, as means over directions: Ca +2.05 (principal values +1.69, +2.17 and +2.28), Sn +4.84 (principal values +3.66, +4.71 and +6.16), Se −3.32 (principal values −6.02, −2.00 and −1.93), S −3.57 (principal values −4.95, −3.94 and −1.83). For a shift and a field along c they are +2.28, +3.66, −2.00 and −3.94.", "Static permittivity, with the ions free and the cell held: 111 along a, 107 along b and 32.2 along c, with a mean of 83.3. Of the 66.8 that the ions add to the mean permittivity, 28.0 comes from the vibration at 65 cm⁻¹ (kinetic energy 62% Se and 37% Sn), 19.6 from that at 54 cm⁻¹ (56% Sn, 21% Se, 12% Ca and 11% S) and 11.1 from that at 88 cm⁻¹ (76% S and 19% Se). The polar vibrations' mean frequency, weighted by what each adds and taken over inverse squares, is 66 cm⁻¹.", "Optical vibrations at Γ, without the longitudinal shift, in cm⁻¹: 54*, 65*, 70*, 88*, 117*, 131*, 194*, 200*, 201*. Those marked * are infrared-active. The lowest optical vibration's kinetic energy is 56% Sn, 21% Se, 12% Ca and 11% S, and the highest one's 68% Ca and 31% Se. With the field that a long polar wave brings, the highest frequency in any direction is 239 cm⁻¹, and that vibration's kinetic energy is 46% Ca, 30% S and 19% Se.", "Spin–orbit coupling closes the gap in r²SCAN+rVV10, so these values, which leave it out, may be far off.", "The remaining notes are on the crystal's structure and ground state.", "In r²SCAN+rVV10, a gap as narrow as this crystal's is often half the real one, or less."]}, "run_times": {"this_property": ["r²SCAN+rVV10 finite-difference Γ-point phonons with their ground state, 2 runs (4 atoms): 74 s (392 k-points) and 3.4 min (1,400 k-points) on 16 vCPUs (Intel Xeon).", "r²SCAN DFPT permittivity and Born charges with their ground state (4 atoms, 392 k-points, further k-points of its own for the field's response): 98 s on 16 vCPUs (Intel Xeon).", "Together these used 1.7 vCPU-hours."]}}